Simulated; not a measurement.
{"material": "amorphous SiO₂/largely crystalline HfO₂ with an oxide layer of 50% In and 50% Li, at 3.6×10¹⁴ cations/cm²", "family": "thinner and thicker dipole layers between amorphous silica and largely crystalline hafnia", "design": {"dopant": "Li", "codopant": "In", "share": 50, "cations": 4}, "added_cations_1e14_per_cm2": {"In": 1.81, "Li": 1.81}, "method": "Learned potentials made this structure. NEP89 quenched the two films, and PET-MAD relaxed them, and then, with every mass set to 25 u, melted the middle of the stack at 5000 K, held it at 3200 K for 4.5 ps, cooled it to 1400 K in 9 ps and then to 100 K, and relaxed it. r²SCAN at 500 eV (PAW, Γ point, dipole correction) then relaxed it for up to 12 steps, towards 0.12 eV/Å. Atoms tagged 0 stayed where the potentials put them, and those tagged 2 moved as one body. The undoped stacks' and crystalline oxides' values were calculated beforehand in the DFT code, with the same PAW files. A threshold shift is the vacuum step of a blank, which is the same stack with a layer of HfO₂, less this stack's. The blank's layer has as many cations as this one. What HSE06 adds to the blank is taken from a blank with eight. No cell was tested for whether bonds still join the silica to the hafnia.", "check_against_measurements": "At this dose the method failed its check. With La, Al and Y, mean shifts from the blank were 0.165 V off, where predicting no shift gives 0.166, though the three came out in the measured order. From the stack with no layer, which wasn't the check's zero, they were 0.05 V off. The measured values were interpolated or scaled from other doses, and the other elements and quantities are unchecked at this one. No measured shift was compared for In. No measured shift was compared for Li.", "limits": "There is no silicon channel, gate metal or fixed charge, and the layer was put at the interface by hand. The potentials have no explicit long-range electrostatics. PET-MAD's energies favour large dipoles more than r²SCAN's do, so it probably exaggerates differences between layers. The slab's free faces can set its gap. The melt's height is fixed by an assumed volume for each oxide, which the added thickness mostly repeats.", "note": "This is one small glass. Its step scatters from glass to glass by 0.6 to 1.2 V, depending on the layer, so only the mean of many is a prediction. A state's shares are as the DFT code divides it among the atoms, and another division would give other shares.", "zero_of_the_shifts": "The blank only adds HfO₂ to HfO₂, which should shift nothing, yet its vacuum step lies 0.21 ± 0.05 V from that of the stack with no layer, for an unknown cause. So the zero of these shifts is unsure by about that much, and those from the blank were mostly more negative than the measured ones.", "threshold_shift_of_all_cells_V": {"mean": -0.477, "standard_error": 0.083, "cells": 128, "mean_from_the_stack_with_no_layer": -0.264}, "r2SCAN": {"vacuum_step_hafnia_less_silica_eV": -1.568, "slab_gap_eV": 4.067, "highest_filled_state_shares": {"O": 0.93, "Si": 0.05, "Hf": 0.0, "Li": 0.02, "In": 0.0}, "lowest_empty_state_shares": {"O": 0.41, "Si": 0.01, "Hf": 0.58, "Li": 0.0, "In": 0.0}, "threshold_shift_V": -0.512, "largest_force_left_eV_per_angstrom": 0.112, "dopants": {"In": {"effective_coordination_number": 5.67, "oxygen_bond_angstrom": 2.154, "share_of_its_oxygens_on_Si": 0.42, "share_of_its_oxygens_on_Hf": 0.92}, "Li": {"effective_coordination_number": 2.23, "oxygen_bond_angstrom": 1.816, "share_of_its_oxygens_on_Si": 0.75, "share_of_its_oxygens_on_Hf": 0.5}}, "Si_O_Si_bridges": 42, "oxygens_on_one_Si": 12, "O_O_bonds": 0}, "structure_from_the_learned_potentials": {"cell_angstrom": [10.5, 10.5, 27.0], "elements": "O O O O O Si O Si O O O O Si O Si O Si O Si O O O O Si O Si Si Si O Si O O O Si O Si Si O Si Si O O Si O O Si O Si O O O O O O O Si Si O O O O Si O O O O O O Si O O Si O Hf O O O O Hf Hf O O Hf O O Hf O O Hf O Hf O O O O O Hf O Hf O O O O O O O Hf O O O Hf Hf Hf O O Hf O Hf Hf O O O Hf Hf Hf O O O O O O Hf Hf Hf O O Hf O O O O O O Hf Li O Li O In In O O", "tags": "00010111010101100110000000010110111000000010110111001100010111111011110112222121121122112121222212112222122121122112121222111122211211121111121211111111", "positions_angstrom": [[1.98, 3.914, 7.819], [7.871, 2.614, 7.937], [5.545, 5.747, 6.441], [5.005, 7.945, 10.216], [4.013, 0.08, 5.861], [2.476, 1.988, 11.404], [3.494, 5.519, 9.838], [2.811, 5.488, 13.457], [9.98, 6.447, 5.059], [7.124, 5.059, 15.986], [4.756, 4.007, 8.209], [6.429, 0.663, 11.815], [0.583, 4.335, 8.549], [7.021, 9.619, 9.734], [3.646, 8.445, 10.972], [0.914, 9.46, 8.798], [7.845, 2.907, 6.322], [1.631, 2.522, 12.63], [2.068, 10.474, 9.383], [8.814, 4.104, 5.801], [8.344, 1.584, 5.486], [6.611, 7.559, 8.118], [1.002, 4.284, 5.405], [5.262, 9.753, 6.477], [1.362, 9.98, 6.285], [8.335, 0.04, 6.009], [10.143, 5.045, 5.9], [7.112, 8.99, 15.664], [5.351, 8.254, 5.854], [5.526, 4.137, 12.438], [2.192, 10.109, 14.922], [2.798, 0.661, 8.113], [8.992, 1.874, 14.437], [7.668, 0.093, 10.868], [3.846, 1.307, 11.994], [9.176, 7.733, 5.698], [5.084, 4.227, 6.639], [10.095, 8.07, 6.994], [2.203, 3.553, 6.231], [0.196, 9.522, 7.35], [6.27, 3.27, 6.071], [4.989, 9.603, 8.064], [5.24, 1.173, 12.778], [9.394, 0.018, 7.264], [8.416, 1.354, 10.131], [4.166, 4.065, 9.713], [2.123, 1.965, 5.926], [2.13, 5.911, 10.603], [8.703, 9.795, 11.747], [5.359, 3.974, 10.848], [6.756, 10.362, 6.348], [8.835, 9.25, 5.08], [2.316, 7.5, 10.791], [2.789, 6.956, 14.144], [10.26, 2.956, 8.721], [2.582, 0.539, 6.513], [6.294, 7.138, 6.571], [3.25, 9.75, 10.158], [7.734, 7.048, 5.89], [4.359, 4.985, 13.179], [8.368, 3.942, 10.329], [8.527, 4.815, 11.712], [7.038, 4.734, 12.728], [2.006, 5.309, 12.09], [1.524, 1.014, 10.494], [10.331, 5.324, 7.502], [3.05, 3.028, 10.26], [0.865, 5.271, 9.833], [8.724, 2.702, 9.316], [5.719, 2.716, 13.262], [3.7, 4.014, 5.823], [5.896, 8.683, 9.07], [1.679, 4.654, 17.447], [1.934, 7.193, 20.413], [5.432, 0.51, 21.941], [0.184, 0.823, 20.114], [5.431, 3.317, 21.879], [5.56, 4.839, 18.044], [8.935, 1.942, 20.408], [3.784, 8.999, 14.467], [5.702, 8.402, 15.087], [1.932, 0.51, 21.936], [3.676, 3.638, 17.741], [3.938, 8.769, 12.515], [5.436, 8.57, 21.887], [5.435, 7.194, 20.417], [9.575, 4.467, 15.418], [8.278, 9.705, 14.815], [3.685, 9.858, 21.512], [1.994, 7.346, 18.187], [0.186, 9.86, 21.51], [9.209, 7.344, 18.287], [3.684, 0.824, 20.121], [8.934, 5.757, 21.938], [5.429, 5.756, 21.94], [7.188, 8.602, 19.936], [2.056, 0.777, 16.532], [0.184, 6.076, 20.119], [8.746, 0.843, 16.201], [5.275, 7.508, 18.233], [1.932, 5.756, 21.934], [3.684, 6.077, 20.118], [1.93, 3.317, 21.873], [7.183, 6.078, 20.125], [1.893, 9.901, 18.024], [3.677, 3.346, 19.923], [0.181, 4.606, 21.503], [6.953, 10.273, 16.73], [0.184, 8.597, 19.932], [7.107, 2.464, 16.037], [0.174, 3.323, 17.766], [3.68, 4.607, 21.505], [5.433, 1.942, 20.412], [8.904, 2.05, 18.033], [3.524, 2.293, 16.258], [7.185, 9.86, 21.517], [5.432, 2.284, 18.184], [1.933, 1.942, 20.405], [8.969, 6.145, 16.645], [1.937, 8.568, 21.882], [8.932, 3.318, 21.877], [0.179, 3.348, 19.92], [2.13, 6.201, 16.146], [5.516, 6.415, 16.625], [0.27, 8.541, 17.816], [10.183, 10.149, 16.808], [7.182, 3.351, 19.926], [7.184, 0.827, 20.127], [8.936, 8.569, 21.89], [8.89, 6.304, 11.55], [3.618, 7.662, 16.23], [7.182, 4.607, 21.51], [7.12, 3.605, 17.826], [3.599, 8.752, 17.926], [3.931, 5.163, 16.305], [8.939, 0.511, 21.938], [7.964, 3.671, 14.496], [1.906, 2.219, 18.298], [8.965, 4.642, 17.987], [0.243, 7.106, 16.197], [7.528, 7.541, 16.328], [3.692, 8.6, 19.931], [4.043, 10.238, 16.717], [8.935, 7.196, 20.418], [9.053, 8.039, 11.42], [5.032, 0.367, 14.18], [8.931, 0.061, 13.342], [1.902, 4.72, 14.593], [0.452, 3.208, 14.106], [5.381, 1.2, 16.227], [0.532, 2.171, 16.064], [9.3, 3.912, 12.853]]}, "structure_after_r2SCAN": {"cell_angstrom": [10.5, 10.5, 27.0], "elements": "O O O O O Si O Si O O O O Si O Si O Si O Si O O O O Si O Si Si Si O Si O O O Si O Si Si O Si Si O O Si O O Si O Si O O O O O O O Si Si O O O O Si O O O O O O Si O O Si O Hf O O O O Hf Hf O O Hf O O Hf O O Hf O Hf O O O O O Hf O Hf O O O O O O O Hf O O O Hf Hf Hf O O Hf O Hf Hf O O O Hf Hf Hf O O O O O O Hf Hf Hf O O Hf O O O O O O Hf Li O Li O In In O O", "tags": "00010111010101100110000000010110111000000010110111001100010111111011110112222121121122112121222212112222122121122112121222111122211211121111121211111111", "positions_angstrom": [[1.98, 3.914, 7.819], [7.871, 2.614, 7.937], [5.545, 5.747, 6.441], [5.063, 7.901, 10.178], [4.013, 0.08, 5.861], [2.722, 1.842, 11.376], [3.601, 5.435, 9.935], [3.012, 5.284, 13.394], [9.98, 6.447, 5.059], [7.49, 4.759, 15.868], [4.756, 4.007, 8.209], [6.702, 0.5, 11.832], [0.583, 4.335, 8.549], [7.083, 9.611, 9.657], [3.695, 8.354, 10.932], [0.914, 9.46, 8.798], [7.845, 2.907, 6.322], [2.037, 2.36, 12.699], [2.099, 10.429, 9.372], [8.814, 4.104, 5.801], [8.344, 1.584, 5.486], [6.611, 7.559, 8.118], [1.002, 4.284, 5.405], [5.262, 9.753, 6.477], [1.362, 9.98, 6.285], [8.335, 0.04, 6.009], [10.143, 5.045, 5.9], [7.511, 8.713, 15.479], [5.351, 8.254, 5.854], [5.738, 3.967, 12.376], [2.483, 9.784, 14.87], [2.798, 0.661, 8.113], [9.357, 1.626, 14.272], [7.858, -0.009, 10.778], [4.124, 1.128, 11.836], [9.176, 7.733, 5.698], [5.084, 4.227, 6.639], [10.095, 8.07, 6.994], [2.203, 3.553, 6.231], [0.196, 9.522, 7.35], [6.27, 3.27, 6.071], [4.989, 9.603, 8.064], [5.465, 1.003, 12.711], [9.394, 0.018, 7.264], [8.524, 1.308, 10.085], [4.282, 3.995, 9.735], [2.123, 1.965, 5.926], [2.201, 5.814, 10.631], [8.967, 9.66, 11.524], [5.539, 3.84, 10.789], [6.756, 10.362, 6.348], [8.835, 9.25, 5.08], [2.364, 7.402, 10.819], [3.07, 6.739, 14.093], [10.26, 2.956, 8.721], [2.582, 0.539, 6.513], [6.294, 7.138, 6.571], [3.257, 9.629, 10.097], [7.734, 7.048, 5.89], [4.544, 4.793, 13.075], [8.401, 3.911, 10.301], [8.696, 4.713, 11.692], [7.236, 4.575, 12.704], [2.09, 5.159, 12.097], [1.638, 0.948, 10.54], [10.331, 5.324, 7.502], [3.196, 2.92, 10.242], [0.923, 5.231, 9.844], [8.746, 2.677, 9.293], [5.934, 2.548, 13.196], [3.7, 4.014, 5.823], [5.921, 8.69, 9.052], [2.076, 4.334, 17.368], [2.352, 6.849, 20.28], [5.849, 0.166, 21.808], [0.601, 0.479, 19.982], [5.848, 2.973, 21.746], [5.961, 4.516, 17.929], [9.352, 1.599, 20.275], [4.112, 8.75, 14.402], [6.098, 8.196, 14.869], [2.349, 0.166, 21.803], [4.057, 3.321, 17.621], [4.063, 8.668, 12.45], [5.853, 8.226, 21.754], [5.852, 6.85, 20.285], [9.899, 4.166, 15.302], [8.709, 9.436, 14.662], [4.102, 9.515, 21.38], [2.413, 7.03, 18.06], [0.603, 9.517, 21.378], [9.588, 7.033, 18.16], [4.101, 0.48, 19.988], [9.352, 5.414, 21.805], [5.846, 5.412, 21.808], [7.605, 8.258, 19.803], [2.421, 0.478, 16.439], [0.601, 5.732, 19.986], [9.163, 0.559, 16.035], [5.699, 7.191, 18.115], [2.35, 5.413, 21.801], [4.101, 5.733, 19.985], [2.348, 2.973, 21.741], [7.6, 5.734, 19.993], [2.294, 9.569, 17.9], [4.094, 3.003, 19.791], [0.598, 4.262, 21.37], [7.352, 9.983, 16.564], [0.601, 8.253, 19.8], [7.505, 2.16, 15.918], [0.555, 3.015, 17.659], [4.097, 4.263, 21.372], [5.85, 1.598, 20.279], [9.296, 1.745, 17.915], [3.901, 1.988, 16.152], [7.602, 9.516, 21.384], [5.84, 1.95, 18.062], [2.35, 1.598, 20.272], [9.35, 5.866, 16.514], [2.354, 8.224, 21.749], [9.35, 2.974, 21.744], [0.596, 3.004, 19.787], [2.527, 5.915, 16.096], [5.903, 6.093, 16.516], [0.661, 8.232, 17.691], [10.538, 9.844, 16.743], [7.599, 3.007, 19.793], [7.601, 0.484, 19.994], [9.353, 8.225, 21.757], [9.089, 6.199, 11.598], [4.074, 7.344, 16.124], [7.599, 4.264, 21.377], [7.527, 3.289, 17.713], [4.015, 8.439, 17.804], [4.312, 4.851, 16.214], [9.356, 0.167, 21.805], [8.25, 3.407, 14.374], [2.298, 1.89, 18.179], [9.359, 4.342, 17.858], [0.629, 6.8, 16.101], [7.913, 7.257, 16.14], [4.11, 8.256, 19.798], [4.426, 9.925, 16.581], [9.352, 6.852, 20.286], [9.277, 7.901, 11.228], [5.261, 0.181, 14.093], [9.314, -0.178, 13.151], [2.188, 4.487, 14.564], [0.714, 2.99, 14.032], [5.769, 0.897, 16.114], [0.857, 1.844, 15.971], [9.519, 3.728, 12.73]]}, "run_times": ["melt and quench of 2 cells with the learned potential PET-MAD, 64 runs (152 atoms): 3,425 to 6,943 s each on 4 vCPUs (AMD EPYC, Intel Xeon).", "r²SCAN relaxation, 128 runs (152 atoms): 103 to 882 s each on 16 vCPUs (AMD EPYC, Intel Xeon).", "HSE06 single point, 4 runs (152 atoms): 341 to 690 s each on 16 vCPUs (AMD EPYC, Intel Xeon)."]}